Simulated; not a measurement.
{"formula": "K2Li14Pb3O14", "space_group": "Immm", "property": "lattice thermal conductivity", "of": {"temperature_K": 300}, "method": {"name": "the phonons' Boltzmann equation with three-phonon, four-phonon and isotope scattering, and wave-like tunnelling between branches, on forces from r²SCAN", "program": "The DFT code, phono3py 4.13 and FourPhonon 1.3, with our own scripts for the force constants", "known_error": "In our test of r²SCAN near 300 K on 7 crystals with such strongly damped phonons, it was typically a factor of 1.4 from the measured value, and mostly too low."}, "notes": ["The crystal is taken as perfectly ordered, and any mixing of its elements on one kind of site, as in a solid solution, would usually lower the conductivity, and greatly if their masses differ widely.", "The conductivity is a mean over directions, for the perfect lattice as it is at 0 K, whether or not that survives to this temperature.", "The force constants were fitted to the forces in 44 randomly displaced supercells, with Born charges found by perturbation theory with r²SCAN.", "The strongest bonds set the cubic forces' share, which says little of a loosely held atom.", "The carriers' medians are weighted by the heat that each mode carries, and that of the free path needn't be the product of the other two. These medians follow whichever modes still carry the heat, so more scattering can raise them.", "Branches are counted from the lowest at each wavevector.", "The phonons' mesh has 150 wavevectors, and a listed mode's share of the heat is that of all its equivalent wavevectors together. The modes nearest Γ also stand for the longer waves that the mesh misses, so their shares, and those of the lowest frequencies, depend on the mesh.", "Tunnelling between branches is in the conductivity, and is left out of the shares of the heat and of the medians.", "An element's sites are numbered in the order in which the structure lists them.", "Wavevectors q are in the reciprocal axes of the conventional cell.", "The vibrations are calculated without spin–orbit coupling, which can shift them with such heavy atoms.", "The remaining notes are on the crystal's structure and ground state.", "The gap in r²SCAN is typically 20 to 30% too narrow, by our tests."], "caution": "Some of these results are doubtful; see the notes after them.", "values": {"conductivity_W_per_m_K": 2.1, "conductivity_by_axis_W_per_m_K": {"a": 2.2, "b": 1.9, "c": 2.2}, "isotopically_pure_conductivity_W_per_m_K": 2.1, "conductivity_in_100_nm_grains_W_per_m_K": 1.7, "conductivity_by_axis_within_one_100_nm_grain_W_per_m_K": {"a": 1.8, "b": 1.6, "c": 1.6}, "frequency_below_which_heat_is_carried_in_100_nm_grains_cm-1": {"50%": 55, "90%": 309}, "percent_of_heat_by_the_lowest_three_branches_in_100_nm_grains": 64, "lattice_thermal_diffusivity_mm2_per_s": 0.74, "isochoric_heat_capacity_MJ_per_m3_K": 2.82, "heat_carriers": {"median_free_path_nm": 29, "median_speed_km_per_s": 2.7, "median_lifetime_ps": 9.1, "percent_of_heat_capacity_that_carries_half_the_heat": 0.35}, "frequency_below_which_heat_is_carried_cm-1": {"50%": 45, "90%": 248}, "percent_of_heat_by_frequency_cm-1": {"0 to 50": 58, "50 to 100": 24, "100 to 150": 4, "150 to 200": 2, "200 to 250": 2, "250 to 300": 2, "300 to 350": 2, "350 to 400": 2, "over 400": 3}, "percent_of_heat_by_branch": {"1": 21, "2": 42, "3": 10, "4": 3, "5": 1, "6": 1, "7 to 99": 22}, "modes_that_carry_the_most_heat": [{"branch": 2, "at": "q = (0, 0, 1/3)", "equivalent_wavevectors": 2, "frequency_cm-1": 29, "speed_km_per_s": 3.2, "lifetime_ps": 53, "percent_of_heat": 9.9}, {"branch": 2, "at": "q = (1/5, 0, 0)", "equivalent_wavevectors": 2, "frequency_cm-1": 31, "speed_km_per_s": 3.1, "lifetime_ps": 41, "percent_of_heat": 8.2}, {"branch": 2, "at": "q = (1/5, 1/5, 1/3)", "equivalent_wavevectors": 8, "frequency_cm-1": 46, "speed_km_per_s": 2.8, "lifetime_ps": 11, "percent_of_heat": 5.2}, {"branch": 2, "at": "q = (1/5, 1/5, 0)", "equivalent_wavevectors": 4, "frequency_cm-1": 38, "speed_km_per_s": 2.9, "lifetime_ps": 18, "percent_of_heat": 4.8}, {"branch": 3, "at": "q = (0, 0, 1/3)", "equivalent_wavevectors": 2, "frequency_cm-1": 45, "speed_km_per_s": 4.9, "lifetime_ps": 10, "percent_of_heat": 4.6}, {"branch": 3, "at": "q = (0, 1/5, 1/3)", "equivalent_wavevectors": 4, "frequency_cm-1": 59, "speed_km_per_s": 4.2, "lifetime_ps": 7.3, "percent_of_heat": 4.1}, {"branch": 1, "at": "q = (1/5, 1/5, 0)", "equivalent_wavevectors": 4, "frequency_cm-1": 38, "speed_km_per_s": 2.7, "lifetime_ps": 15, "percent_of_heat": 3.7}, {"branch": 1, "at": "q = (0, 1/5, 1/3)", "equivalent_wavevectors": 4, "frequency_cm-1": 35, "speed_km_per_s": 2.7, "lifetime_ps": 15, "percent_of_heat": 3.4}], "heat_capacity_weighted_anharmonic_linewidth_percent_of_frequency": 5.2, "cubic_forces_at_classical_thermal_displacements_percent_of_harmonic": 20, "four_phonon_percent_of_heat_carrying_phonons_scattering": 11, "tunnelling_percent_of_conductivity": 30}, "structure": {"cell": {"a": 7.247, "b": 7.946, "c": 12.783}, "sites": [["K", "4e", 0.2548, 0, 0], ["Li", "4g", 0, 0.3422, 0], ["Li", "8l", 0, 0.3553, 0.2699], ["Li", "16o", 0.2271, 0.3432, 0.1341], ["Pb", "2c", 0.5, 0.5, 0], ["Pb", "4i", 0, 0, 0.2277], ["O", "4f", 0.2044, 0.5, 0], ["O", "8l", 0, 0.1873, 0.3728], ["O", "8l", 0, 0.2162, 0.127], ["O", "8m", 0.292, 0, 0.2494]], "relaxed_in": "r²SCAN", "starting_structure": "a calculated one from the Materials Project"}, "ground_state": {"method": "r²SCAN", "program": "dft", "energy_above_hull_meV_per_atom": 0, "magnetic_order": "none"}, "notes_on_the_results": {"notes": ["The conductivity would be 22% higher without four-phonon scattering, and unchanged in the relaxation-time approximation. The rise without four-phonon scattering is more than those collisions' share suggests, partly since it rests on modes with little other scattering, which are sampled coarsely.", "Our own correction for the longest sound waves, which phono3py's mesh samples poorly, gives 16% of the conductivity.", "The grains' walls are taken to scatter every phonon. The conductivity in grains includes 0.62 W/(m K) of tunnelling, which was calculated again with the walls' scattering added to the modes' widths. The values by axis within one grain include tunnelling.", "Tunnelling isn't calculated again for the mean values without four-phonon scattering and with one isotope of each element, but is held at 0.62 W/(m K).", "By the fitted force constants, the lowest optical mode at Γ is 53 cm⁻¹, moving the atoms mostly along b, with 84% of its kinetic energy on K; and the lowest mode of the waves that double the cell, at q = (1/2, 0, 1/2), is 50 cm⁻¹, moving the atoms mostly along b, with 62% of its kinetic energy on K, 16% on Pb (16% on Pb2), 12% on O and 10% on Li. A mode can be low because its atoms are heavy, so these shares needn't show which atom is held most loosely.", "At 300 K its phonons are strongly damped. Heat then also shifts their frequencies, which is left out, and can change the value by a third or more.", "A separate calculation of its harmonic spectrum, by frozen waves, found no imaginary mode at its own wavevectors."]}, "run_times": {"this_property": ["Drawing of randomly displaced supercells: 2 s on 4 vCPUs (AMD EPYC).", "r²SCAN single point, 46 runs: from 9 s (132 atoms, 2 k-points) to 23 s (165 atoms, 4 k-points) on 16 vCPUs, summing to 11 min.", "r²SCAN single point, 2 runs (99 atoms, 2 k-points): 15 s each on 4 vCPUs (AMD EPYC).", "r²SCAN DFPT permittivity and Born charges with their ground state (33 atoms, 48 k-points, further k-points of its own for the field's response): 16 s on 16 vCPUs (AMD EPYC).", "phono3py and FourPhonon, phonon Boltzmann transport with three-phonon scattering and randomly sampled four-phonon processes, after a fit of force constants to given forces (33 atoms, 150 three-phonon q-points): 6.8 min on 16 vCPUs (AMD EPYC).", "Together these used 4.8 vCPU-hours."]}}